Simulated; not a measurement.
{"material": "P6/mmm HfB₂(10-11) on P2₁/c Pt₅Se₄(001)", "family": "joints between two conductors", "design": {"substrate": "Pt5Se4", "film": "HfB2", "fit": 1}, "method": "One abrupt interface between two stoichiometric slabs in vacuum, at 0 K, with the film strained to the substrate. Indices are on the axes of each space group's standard setting. Each crystal was relaxed beforehand in r²SCAN+rVV10 in VASP. The learned potential PET-MAD ranked its faces and endings, and with D3 chose the arrangement, and but for magnetic metals and some other magnets set the film's thinning and inner displacements and each slab's far face, which DFT holds as they are. r²SCAN+rVV10 in our DFT code (PAW, 480 eV, dipole correction) relaxed up to 6 Å on each side of the interface, and the same atoms of each slab alone, for up to three pairs of endings. The values are those of the pair with the highest work of separation less the cost of its two cuts, which is the potential's less what the bare slabs gain in DFT.", "check_against_measurements": {"summary": "The works were compared with published values for 30 pairs. The 6 pairs of solid elements, whose values rest on estimated surface energies, were 0.27 J/m² off (root mean square), but the 24 of a metal on a carbide, nitride or boride, mostly measured as liquid drops and then raised by 28% (the median by which the solid metals' calculated surface energies exceed their liquids' measured surface tensions), were 1.3 J/m² too high on average, and their differences hardly beat predicting none (1.15 against 1.26 J/m²). The work functions of 41 faces, nearly all of elements, were 0.31 eV off, and 0.11 eV too low on average. Works between other compounds, and the distance, are unchecked. About a fifth of the library was added after this comparison: most of its magnets, ordered alloys and semimetals, every crystal of over 24 atoms, and those with Pr, Nd or a noble gas.", "properties": {"work of separation": {"bar": "missed, with an error in a change of 1.18 J/m², against a bar of 0.45 and 1.44 for predicting no change", "least_change_taken_as_resolved": "1.45 J/m²"}, "contact potential": {"bar": "missed, with an error in a change of 0.41 eV, against a bar of 0.30 and 0.82 for predicting no change", "least_change_taken_as_resolved": "0.45 eV"}}}, "warnings": ["Nothing tests how far the two crystals would react in time, or whether this interface could be grown. Other faces, endings or oxygen contents can give very different values."], "substrate": {"formula": "Pt5Se4", "space_group": "P2_1/c", "lattice_lengths_A": [6.603, 4.636, 11.174], "face": "(001)", "cells_in_the_ending": 1, "outer_planes_before_relaxing": "Pt, Se₂ at 0.3 Å, Pt₃ at 1.9 Å", "on_the_relaxed_bare_face": "each element's outermost atom lies at a depth of 0.0 Å for Pt and 0.0 Å for Se", "bare_work_function_eV": 5.35}, "film": {"formula": "HfB2", "space_group": "P6/mmm", "lattice_lengths_A": [3.133, 3.133, 3.475], "face": "(10-11)", "cells_in_the_ending": 1, "outer_planes_before_relaxing": "B, Hf at 0.4 Å, B at 0.7 Å, B at 2.1 Å", "on_the_relaxed_bare_face": "each element's outermost atom lies at a depth of 0.0 Å for B and 0.3 Å for Hf", "note": "The lattice lengths are the unstrained crystal's, and the bare levels the strained film's.", "bare_work_function_eV": 4.37}, "fit": "9 cells of HfB₂(10-11) on 4 of Pt₅Se₄(001), with [1-210] along [010], in 122.4 Å² and 270 atoms; the film is strained by −0.2% and −1.3% in the plane and +0.3% along its normal", "values": {"work_of_separation_J_per_m2": 1.89, "shortest_distance_across_A": 2.13, "contact_potential_eV": -0.98}, "standard_errors": {}, "definitions": {"work_of_separation_J_per_m2": "The energy to part the interface into two relaxed slabs, with the film still strained.", "shortest_distance_across_A": "The shortest distance between an atom of the substrate and one of the film.", "contact_potential_eV": "The film's work function less the substrate's, on the bare faces that join."}, "search": ["the learned potential PET-MAD, with D3's dispersion, relaxed 32 placings, and has a work of separation of 2.42 J/m² for this one", "Pt₅Se₄ ends, before relaxing and in one cell of its face, in Pt, Se₂ at 0.3 Å, Pt₃ at 1.9 Å", "HfB₂ ends, before relaxing and in one cell of its face, in B, Hf at 0.4 Å, B at 0.7 Å, B at 2.1 Å"], "other_endings": [], "bonding": "shortest distance across 2.13 Å (B–Se, the film's atom first); contacts within 1.17 times their covalent radii and 0.7 Å of both atoms' shortest: B–Se 1.6 per nm² at 2.13–2.14 Å, B–Pt 3.3 per nm² at 2.17–2.33 Å, Hf–Se 5.7 per nm² at 2.68–2.91 Å, Hf–Pt 3.3 per nm² at 2.69–2.78 Å", "structure": {"cell_A": [[-9.273, 0.0, 0.0], [-4.636, -13.205, 0.0], [0.0, 0.0, 40.96]], "symbols": "Pt Se Se Pt Pt Pt Se Se Pt Pt Se Se Pt Pt Pt Se Se Pt Pt Se Se Pt Pt Pt Se Se Pt Pt Se Se Pt Pt Pt Se Se Pt Pt Se Se Pt Pt Pt Se Se Pt Pt Se Se Pt Pt Pt Se Se Pt Pt Se Se Pt Pt Pt Se Se Pt Pt Se Se Pt Pt Pt Se Se Pt Pt Se Se Pt Pt Pt Se Se Pt Pt Se Se Pt Pt Pt Se Se Pt Pt Se Se Pt Pt Pt Se Se Pt Pt Se Se Pt Pt Pt Se Se Pt B Hf B B Hf B B Hf B B Hf B B Hf B B Hf B B Hf B B Hf B B Hf B B Hf B B Hf B B Hf B B Hf B B Hf B B Hf B B Hf B B Hf B B Hf B B Hf B B Hf B B Hf B B Hf B B Hf B B Hf B B Hf B B Hf B B Hf B B Hf B B Hf B B Hf B B Hf B B Hf B B Hf B B Hf B B Hf B B Hf B B Hf B B Hf B B Hf B B Hf B B Hf B B Hf B B Hf B B Hf B B Hf B B Hf B B Hf B B Hf B B Hf B B Hf B B Hf B B Hf B B Hf B B Hf B", "substrate_atoms": 108, "positions_from_the_learned_potential_A": [[-8.51, -2.23, 6.68], [-7.11, -0.27, 6.68], [-5.28, -4.21, 6.77], [-5.47, -1.11, 8.36], [-6.91, -3.35, 8.39], [-8.5, -5.51, 8.32], [-8.66, -2.42, 9.91], [-6.81, -6.38, 9.91], [-5.39, -4.43, 10.23], [-7.71, -1.12, 11.92], [-9.1, -5.73, 12.23], [-6.33, -3.1, 12.3], [-6.18, -0.02, 13.79], [-9.27, -2.21, 13.81], [-7.73, -4.39, 13.84], [-7.58, -1.31, 15.33], [-4.81, -5.28, 15.4], [-6.2, -3.3, 15.71], [-13.12, -13.18, 17.4], [-7.16, -4.58, 17.72], [-5.23, -2.0, 17.76], [-5.42, -5.45, 19.16], [-6.91, -1.11, 19.29], [-8.53, -3.21, 19.3], [-8.67, -0.27, 20.82], [-7.03, -3.84, 21.16], [-5.17, -2.19, 21.17], [-3.87, -2.23, 6.68], [-2.48, -0.27, 6.68], [-9.91, -4.21, 6.77], [-0.83, -1.11, 8.36], [-2.27, -3.35, 8.39], [-3.86, -5.51, 8.32], [-4.02, -2.42, 9.91], [-11.44, -6.38, 9.91], [-10.03, -4.43, 10.23], [-3.07, -1.12, 11.92], [-4.46, -5.73, 12.23], [-1.69, -3.1, 12.3], [-1.54, -0.02, 13.79], [-4.64, -2.21, 13.81], [-3.1, -4.39, 13.84], [-2.94, -1.31, 15.33], [-9.45, -5.28, 15.4], [-1.56, -3.3, 15.71], [-8.53, -13.19, 17.34], [-2.45, -4.69, 17.61], [-9.84, -1.99, 17.66], [-10.02, -5.48, 19.18], [-2.28, -1.1, 19.09], [-3.78, -3.33, 19.19], [-3.8, -0.24, 20.73], [-2.13, -4.3, 20.84], [-0.96, -2.21, 21.13], [-8.51, -8.84, 6.68], [-7.11, -6.87, 6.68], [-5.28, -10.82, 6.77], [-5.47, -7.71, 8.36], [-6.91, -9.96, 8.39], [-8.5, -12.11, 8.32], [-8.66, -9.02, 9.91], [-6.81, -12.98, 9.91], [-5.39, -11.03, 10.23], [-7.71, -7.72, 11.92], [-9.1, -12.33, 12.23], [-6.33, -9.7, 12.3], [-6.18, -6.62, 13.79], [-9.27, -8.81, 13.81], [-7.73, -10.99, 13.84], [-7.58, -7.92, 15.33], [-4.81, -11.89, 15.4], [-6.2, -9.9, 15.71], [-8.48, -6.6, 17.36], [-7.15, -11.19, 17.74], [-5.21, -8.64, 17.82], [-5.41, -12.1, 19.28], [-6.91, -7.63, 19.25], [-8.48, -9.79, 19.35], [-8.53, -6.61, 20.79], [-6.76, -10.61, 20.91], [-5.35, -8.6, 21.26], [-3.87, -8.84, 6.68], [-2.48, -6.87, 6.68], [-9.91, -10.82, 6.77], [-10.1, -7.71, 8.36], [-11.54, -9.96, 8.39], [-13.14, -12.11, 8.32], [-4.02, -9.02, 9.91], [-11.44, -12.98, 9.91], [-10.03, -11.03, 10.23], [-3.07, -7.72, 11.92], [-4.46, -12.33, 12.23], [-10.97, -9.7, 12.3], [-10.81, -6.62, 13.79], [-4.64, -8.81, 13.81], [-12.37, -10.99, 13.84], [-2.94, -7.92, 15.33], [-9.45, -11.89, 15.4], [-10.84, -9.9, 15.71], [-3.89, -6.65, 17.31], [-11.73, -11.23, 17.82], [-9.89, -8.58, 17.78], [-9.98, -12.14, 19.3], [-11.59, -7.66, 19.23], [-3.82, -9.87, 19.42], [-4.01, -6.62, 20.74], [-11.1, -10.79, 21.22], [-9.94, -8.54, 21.23], [-10.86, -12.14, 34.28], [-7.77, -0.78, 34.02], [-12.4, -11.51, 33.8], [-12.4, -10.37, 32.26], [-10.86, -12.29, 31.88], [-7.77, -0.99, 31.58], [-12.4, -13.09, 30.13], [-12.4, -10.6, 29.78], [-10.86, -12.54, 29.43], [-10.86, -11.42, 28.0], [-7.77, -0.15, 27.66], [-12.4, -10.87, 27.31], [-6.22, -0.96, 25.86], [-10.86, -11.66, 25.55], [-7.76, -0.39, 25.18], [-12.41, -12.43, 23.75], [-6.26, -1.15, 23.4], [-10.88, -11.9, 23.11], [-9.31, -7.74, 34.28], [-10.86, -9.58, 34.02], [-10.86, -7.11, 33.8], [-10.86, -5.97, 32.26], [-9.31, -7.88, 31.88], [-10.86, -9.8, 31.58], [-10.86, -8.69, 30.13], [-10.86, -6.2, 29.78], [-9.31, -8.13, 29.43], [-9.31, -7.02, 28.0], [-10.86, -8.95, 27.65], [-10.85, -6.47, 27.29], [-9.32, -9.76, 25.87], [-9.32, -7.28, 25.5], [-10.87, -9.21, 25.16], [-10.88, -8.06, 23.7], [-9.28, -10.01, 23.43], [-9.3, -7.58, 23.1], [-7.77, -3.33, 34.28], [-9.31, -5.18, 34.02], [-9.31, -2.71, 33.8], [-9.31, -1.57, 32.26], [-7.77, -3.48, 31.88], [-9.31, -5.4, 31.58], [-9.31, -4.28, 30.13], [-9.31, -1.8, 29.78], [-7.77, -3.73, 29.43], [-7.77, -2.62, 28.0], [-9.31, -4.55, 27.63], [-9.31, -2.07, 27.29], [-7.77, -5.37, 25.84], [-7.77, -2.88, 25.51], [-9.31, -4.81, 25.13], [-9.31, -3.69, 23.68], [-7.75, -5.58, 23.28], [-7.75, -3.13, 23.08], [-4.68, -12.14, 34.28], [-1.58, -0.78, 34.02], [-6.22, -11.51, 33.8], [-6.22, -10.37, 32.26], [-4.68, -12.29, 31.88], [-1.59, -0.99, 31.58], [-6.22, -13.09, 30.13], [-6.22, -10.6, 29.78], [-4.68, -12.54, 29.43], [-4.68, -11.42, 28.0], [-1.59, -0.15, 27.65], [-6.22, -10.87, 27.32], [-9.32, -0.95, 25.87], [-4.69, -11.68, 25.59], [-1.59, -0.4, 25.16], [-6.23, -12.47, 23.71], [-9.28, -1.11, 23.38], [-4.68, -11.85, 23.22], [-3.13, -7.74, 34.28], [-4.68, -9.58, 34.02], [-4.68, -7.11, 33.8], [-4.68, -5.97, 32.26], [-3.13, -7.88, 31.88], [-4.68, -9.8, 31.58], [-4.68, -8.69, 30.13], [-4.68, -6.2, 29.78], [-3.13, -8.13, 29.43], [-3.13, -7.02, 28.0], [-4.68, -8.95, 27.66], [-4.68, -6.47, 27.29], [-12.41, -9.76, 25.87], [-3.13, -7.27, 25.56], [-4.68, -9.2, 25.18], [-4.68, -8.07, 23.71], [-12.47, -9.96, 23.38], [-3.13, -7.49, 23.21], [-1.58, -3.33, 34.28], [-3.13, -5.18, 34.02], [-3.13, -2.71, 33.8], [-3.13, -1.57, 32.26], [-1.59, -3.48, 31.88], [-3.13, -5.4, 31.58], [-3.13, -4.28, 30.13], [-3.13, -1.8, 29.78], [-1.59, -3.73, 29.43], [-1.59, -2.62, 28.0], [-3.13, -4.55, 27.63], [-3.13, -2.07, 27.28], [-10.86, -5.36, 25.82], [-1.58, -2.87, 25.49], [-3.13, -4.79, 25.12], [-3.14, -3.65, 23.66], [-10.87, -5.59, 23.31], [-1.55, -3.07, 23.06], [-7.77, -12.14, 34.28], [-4.68, -0.78, 34.02], [-9.31, -11.51, 33.8], [-9.31, -10.37, 32.26], [-7.77, -12.29, 31.88], [-4.68, -0.99, 31.58], [-9.31, -13.09, 30.13], [-9.31, -10.6, 29.78], [-7.77, -12.54, 29.43], [-7.77, -11.42, 28.0], [-4.68, -0.15, 27.64], [-9.32, -10.87, 27.31], [-3.13, -0.96, 25.83], [-7.77, -11.68, 25.58], [-4.68, -0.39, 25.14], [-9.32, -12.46, 23.69], [-3.14, -1.15, 23.25], [-7.77, -11.88, 23.2], [-6.22, -7.74, 34.28], [-7.77, -9.58, 34.02], [-7.77, -7.11, 33.8], [-7.77, -5.97, 32.26], [-6.22, -7.88, 31.88], [-7.77, -9.8, 31.58], [-7.77, -8.69, 30.13], [-7.77, -6.2, 29.78], [-6.22, -8.13, 29.43], [-6.22, -7.02, 28.0], [-7.77, -8.95, 27.66], [-7.77, -6.47, 27.29], [-6.23, -9.76, 25.89], [-6.22, -7.28, 25.51], [-7.77, -9.2, 25.19], [-7.76, -8.09, 23.74], [-6.24, -10.03, 23.43], [-6.25, -7.55, 23.07], [-4.68, -3.33, 34.28], [-6.22, -5.18, 34.02], [-6.22, -2.71, 33.8], [-6.22, -1.57, 32.26], [-4.68, -3.48, 31.88], [-6.22, -5.4, 31.58], [-6.22, -4.28, 30.13], [-6.22, -1.8, 29.78], [-4.68, -3.73, 29.43], [-4.68, -2.62, 28.0], [-6.22, -4.55, 27.64], [-6.22, -2.08, 27.29], [-4.67, -5.36, 25.83], [-4.67, -2.86, 25.52], [-6.21, -4.81, 25.16], [-6.2, -3.68, 23.81], [-4.68, -5.62, 23.28], [-4.7, -3.12, 23.09]], "relaxed_positions_A": [[-8.51, -2.23, 6.68], [-7.11, -0.27, 6.68], [-5.28, -4.21, 6.77], [-5.47, -1.11, 8.36], [-6.91, -3.35, 8.39], [-8.5, -5.51, 8.32], [-8.66, -2.42, 9.91], [-6.81, -6.38, 9.91], [-5.39, -4.43, 10.23], [-7.71, -1.12, 11.92], [-9.1, -5.73, 12.23], [-6.33, -3.1, 12.3], [-6.18, -0.02, 13.79], [-9.27, -2.21, 13.81], [-7.73, -4.39, 13.84], [-7.58, -1.31, 15.33], [-4.81, -5.28, 15.4], [-6.2, -3.3, 15.71], [-13.11, -13.18, 17.41], [-7.18, -4.55, 17.74], [-5.27, -1.96, 17.73], [-5.42, -5.49, 19.12], [-6.91, -1.12, 19.3], [-8.58, -3.19, 19.31], [-8.7, -0.29, 20.82], [-7.08, -3.74, 21.2], [-5.12, -2.19, 21.22], [-3.87, -2.23, 6.68], [-2.48, -0.27, 6.68], [-9.91, -4.21, 6.77], [-0.83, -1.11, 8.36], [-2.27, -3.35, 8.39], [-3.86, -5.51, 8.32], [-4.02, -2.42, 9.91], [-11.44, -6.38, 9.91], [-10.03, -4.43, 10.23], [-3.07, -1.12, 11.92], [-4.46, -5.73, 12.23], [-1.69, -3.1, 12.3], [-1.54, -0.02, 13.79], [-4.64, -2.21, 13.81], [-3.1, -4.39, 13.84], [-2.94, -1.31, 15.33], [-9.45, -5.28, 15.4], [-1.56, -3.3, 15.71], [-8.52, -13.18, 17.35], [-2.46, -4.67, 17.64], [-9.85, -1.98, 17.63], [-10.04, -5.49, 19.21], [-2.28, -1.14, 19.08], [-3.86, -3.3, 19.15], [-3.75, -0.27, 20.73], [-2.18, -4.31, 20.85], [-0.96, -2.25, 21.14], [-8.51, -8.84, 6.68], [-7.11, -6.87, 6.68], [-5.28, -10.82, 6.77], [-5.47, -7.71, 8.36], [-6.91, -9.96, 8.39], [-8.5, -12.11, 8.32], [-8.66, -9.02, 9.91], [-6.81, -12.98, 9.91], [-5.39, -11.03, 10.23], [-7.71, -7.72, 11.92], [-9.1, -12.33, 12.23], [-6.33, -9.7, 12.3], [-6.18, -6.62, 13.79], [-9.27, -8.81, 13.81], [-7.73, -10.99, 13.84], [-7.58, -7.92, 15.33], [-4.81, -11.89, 15.4], [-6.2, -9.9, 15.71], [-8.51, -6.58, 17.38], [-7.16, -11.18, 17.75], [-5.24, -8.6, 17.74], [-5.43, -12.11, 19.29], [-6.92, -7.65, 19.22], [-8.49, -9.8, 19.37], [-8.52, -6.65, 20.76], [-6.75, -10.63, 20.9], [-5.38, -8.59, 21.23], [-3.87, -8.84, 6.68], [-2.48, -6.87, 6.68], [-9.91, -10.82, 6.77], [-10.1, -7.71, 8.36], [-11.54, -9.96, 8.39], [-13.14, -12.11, 8.32], [-4.02, -9.02, 9.91], [-11.44, -12.98, 9.91], [-10.03, -11.03, 10.23], [-3.07, -7.72, 11.92], [-4.46, -12.33, 12.23], [-10.97, -9.7, 12.3], [-10.81, -6.62, 13.79], [-4.64, -8.81, 13.81], [-12.37, -10.99, 13.84], [-2.94, -7.92, 15.33], [-9.45, -11.89, 15.4], [-10.84, -9.9, 15.71], [-3.87, -6.64, 17.31], [-11.73, -11.22, 17.85], [-9.89, -8.59, 17.76], [-9.97, -12.15, 19.32], [-11.58, -7.71, 19.24], [-3.92, -9.83, 19.34], [-4.03, -6.67, 20.67], [-11.06, -10.88, 21.29], [-9.97, -8.54, 21.27], [-10.86, -12.14, 34.36], [-7.77, -0.78, 34.1], [-12.4, -11.52, 33.87], [-12.4, -10.37, 32.34], [-10.86, -12.29, 31.96], [-7.77, -0.99, 31.66], [-12.4, -13.09, 30.2], [-12.4, -10.6, 29.85], [-10.86, -12.54, 29.51], [-10.86, -11.42, 28.07], [-7.76, -0.15, 27.72], [-12.4, -10.86, 27.37], [-6.22, -0.95, 25.91], [-10.86, -11.66, 25.58], [-7.76, -0.38, 25.22], [-12.41, -12.44, 23.8], [-6.25, -1.16, 23.43], [-10.87, -11.92, 23.16], [-9.31, -7.74, 34.36], [-10.86, -9.58, 34.1], [-10.86, -7.11, 33.87], [-10.86, -5.97, 32.34], [-9.31, -7.88, 31.96], [-10.86, -9.8, 31.66], [-10.86, -8.69, 30.2], [-10.86, -6.2, 29.85], [-9.31, -8.14, 29.51], [-9.31, -7.02, 28.07], [-10.86, -8.95, 27.72], [-10.86, -6.46, 27.36], [-9.31, -9.75, 25.92], [-9.31, -7.28, 25.57], [-10.86, -9.2, 25.2], [-10.88, -8.04, 23.79], [-9.28, -10.0, 23.46], [-9.3, -7.56, 23.16], [-7.76, -3.33, 34.36], [-9.31, -5.18, 34.1], [-9.31, -2.71, 33.87], [-9.31, -1.57, 32.34], [-7.77, -3.48, 31.96], [-9.31, -5.4, 31.66], [-9.31, -4.28, 30.2], [-9.31, -1.8, 29.85], [-7.77, -3.73, 29.51], [-7.77, -2.62, 28.07], [-9.31, -4.54, 27.71], [-9.31, -2.07, 27.35], [-7.77, -5.37, 25.89], [-7.77, -2.89, 25.57], [-9.31, -4.8, 25.18], [-9.31, -3.68, 23.74], [-7.75, -5.59, 23.33], [-7.75, -3.14, 23.12], [-4.67, -12.14, 34.36], [-1.58, -0.78, 34.1], [-6.22, -11.52, 33.87], [-6.22, -10.37, 32.34], [-4.68, -12.29, 31.96], [-1.59, -0.99, 31.66], [-6.22, -13.09, 30.2], [-6.22, -10.6, 29.85], [-4.68, -12.54, 29.51], [-4.68, -11.42, 28.07], [-1.59, -0.15, 27.72], [-6.22, -10.86, 27.38], [-9.31, -0.95, 25.92], [-4.68, -11.68, 25.63], [-1.59, -0.4, 25.2], [-6.22, -12.46, 23.78], [-9.3, -1.11, 23.42], [-4.68, -11.85, 23.24], [-3.13, -7.74, 34.36], [-4.67, -9.58, 34.1], [-4.67, -7.11, 33.87], [-4.68, -5.97, 32.34], [-3.13, -7.88, 31.96], [-4.68, -9.8, 31.66], [-4.68, -8.69, 30.2], [-4.68, -6.2, 29.85], [-3.13, -8.14, 29.51], [-3.13, -7.02, 28.07], [-4.68, -8.95, 27.73], [-4.68, -6.46, 27.36], [-12.41, -9.76, 25.92], [-3.13, -7.27, 25.62], [-4.68, -9.19, 25.23], [-4.67, -8.07, 23.78], [-12.46, -9.97, 23.41], [-3.13, -7.48, 23.25], [-1.58, -3.33, 34.36], [-3.13, -5.18, 34.1], [-3.13, -2.71, 33.87], [-3.13, -1.57, 32.34], [-1.59, -3.48, 31.96], [-3.13, -5.4, 31.66], [-3.13, -4.28, 30.2], [-3.13, -1.8, 29.85], [-1.58, -3.73, 29.51], [-1.58, -2.62, 28.07], [-3.13, -4.55, 27.7], [-3.13, -2.07, 27.35], [-10.86, -5.35, 25.88], [-1.58, -2.87, 25.55], [-3.13, -4.79, 25.17], [-3.14, -3.64, 23.74], [-10.88, -5.59, 23.36], [-1.56, -3.06, 23.12], [-7.76, -12.14, 34.36], [-4.67, -0.78, 34.1], [-9.31, -11.52, 33.87], [-9.31, -10.37, 32.34], [-7.77, -12.29, 31.96], [-4.68, -0.99, 31.66], [-9.31, -13.09, 30.2], [-9.31, -10.6, 29.85], [-7.77, -12.54, 29.51], [-7.77, -11.42, 28.07], [-4.68, -0.15, 27.71], [-9.32, -10.86, 27.37], [-3.13, -0.96, 25.9], [-7.76, -11.68, 25.63], [-4.68, -0.4, 25.19], [-9.31, -12.46, 23.76], [-3.14, -1.17, 23.32], [-7.77, -11.9, 23.26], [-6.22, -7.74, 34.36], [-7.77, -9.58, 34.1], [-7.76, -7.11, 33.87], [-7.77, -5.97, 32.34], [-6.22, -7.88, 31.96], [-7.77, -9.8, 31.66], [-7.77, -8.69, 30.2], [-7.77, -6.2, 29.85], [-6.22, -8.14, 29.51], [-6.22, -7.02, 28.07], [-7.77, -8.94, 27.72], [-7.77, -6.46, 27.36], [-6.22, -9.76, 25.94], [-6.22, -7.28, 25.57], [-7.77, -9.19, 25.24], [-7.76, -8.08, 23.78], [-6.23, -10.02, 23.46], [-6.24, -7.53, 23.12], [-4.67, -3.33, 34.36], [-6.22, -5.18, 34.1], [-6.22, -2.71, 33.87], [-6.22, -1.57, 32.34], [-4.68, -3.48, 31.96], [-6.22, -5.4, 31.66], [-6.22, -4.28, 30.2], [-6.22, -1.8, 29.85], [-4.68, -3.73, 29.51], [-4.68, -2.62, 28.07], [-6.22, -4.55, 27.71], [-6.22, -2.07, 27.36], [-4.67, -5.36, 25.89], [-4.68, -2.86, 25.58], [-6.21, -4.81, 25.2], [-6.2, -3.68, 23.85], [-4.67, -5.64, 23.31], [-4.7, -3.13, 23.14]], "largest_force_eV_per_A": 0.067}, "run_times": ["structure search with the learned potential PET-MAD and D3 (270 atoms): 346 s on 16 vCPUs (Intel Xeon).", "r²SCAN+rVV10 relaxation of a slab in our DFT code, 3 runs (108 to 270 atoms): 158 to 1,422 s each on 16 vCPUs (AMD EPYC).", "r²SCAN+rVV10 single point of a slab in our DFT code (270 atoms): 845 s on 60 vCPUs (Intel Xeon).", "r²SCAN+rVV10 single point of a slab in our DFT code, 2 runs (108 to 162 atoms): 196 to 353 s each on 16 vCPUs (AMD EPYC)."]}